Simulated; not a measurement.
{"step": "SiH3N(CH3)2* → N(CH3)2* + SiH3*", "covered_by": "Cl*, 12 in the cell, or 7.9 a nm²", "face": "TaSi₂(10-12)", "about": "Part of a network of reactions for the thermal atomic layer deposition of TaSi2 on itself. The slab was cut from the crystal at rev-vdW-DF2's lattice (a = 4.800, c = 6.586 Å), and is 7.6 Å thick, with its lowest 52% of atoms held and Si outermost. In rev-vdW-DF2 it had the lowest surface energy of 24 endings of 6 low-index faces that aren't polar, each in its smallest cell, at chemical potentials midway between those of the film's equilibria with its two neighbouring solids. In rev-vdW-DF2's tests of this slab with Cl, CO and an adatom, a finer k-mesh than the energies' moved an energy of adsorption by up to 0.009 eV (0.6%), a wider cell (where the site was the same) by 0.01 eV (0.7%), and more held layers by 0.06 eV (3.8%), where the percentages are of those energies' mean size.", "method": "Plane-wave PAW DFT in our DFT code. rev-vdW-DF2 made the structures and vibrations, from starts that learned potentials proposed, and r²SCAN+rVV10, optB88-vdW and RPBE are single points on those structures. optB88-vdW is close kin to rev-vdW-DF2, so their agreement shows little. RPBE has no dispersion, so it binds large fragments too weakly, to the slab and to each other. A star marks what is adsorbed. Energies are electronic, with no zero-point energy unless they say so. PET-MAD ran with D3 dispersion. The slab is Ta27Si60, with its lowest 45 atoms held, in a cell of 1.53 nm² by 25 Å, with a dipole correction. Its k-mesh is 2×2 shifted for structures and 3×3 shifted for energies, which are extrapolated from a Gaussian smearing of 0.2 eV. Each energy had a search for lower electronic states. rev-vdW-DF2's also tested for a magnet, and the other methods have spin only where it found one. In a bond or a structure the slab's atoms are marked (s) and the layer's (l), and z is from the slab's highest atom under the layer alone. Atoms count as bonded within 1.22 times the sum of their covalent radii plus 0.1 Å, and hollows of different stacking aren't told apart. Wavenumbers are with the slab held still, so by the reduced mass the stretch of a bond to one of its atoms is too low, by up to about half where that atom is much the lighter. The layer is held still too, so the stretch of a heavy atom's bond to one of its light atoms can be several times too low. The layer's copies are spectators, and whatever the equation names is added to them. Every structure has that same count, which stay whole on the slab but are arranged anew, and its energy is taken against the layer alone, as its own search arranged it, which needn't be the lowest way. What is added can squeeze the spectators into the rest of a small cell, which can cost more than on a wide face at this coverage. Only a metal atom that is added, bare or in a complex, may bond to spectators, and not if one of its ligands is their like. Any other bond to one counts as another species, and so as another step. Whether such a layer would form, or last at a process's temperature, isn't tested here. Each reactant and product is at its lowest found, in a cell of its own with the whole layer. But SiH3N(CH3)2* was sought by landing the free molecule, so a lower form may lie behind a barrier. A path may pass through such a form, and the values still count from the given one.", "the_layer_alone_in_rev-vdW-DF2": {"copies_by_their_bonds": {"Cl to 1 Si and 1 Ta": 6, "Cl to 1 Si": 5, "Cl to 2 Ta": 1}, "it_rebuilds_the_face": "It moves atoms of the slab by up to about 1.3 Å."}, "search": "The learned potential PET-MAD began 18 scans and 40 guesses with the bonds half made, tried tops in 64 further arrangements of the spectators, and refined the lowest. DFT tried 3 of its lowest paths, and a lower one may exist. Moves between sites, of the spectators too, are taken to be faster than the step.", "known_errors": ["Against 15 barriers of small molecules on Ru, Rh, Ir and NiAl, derived from measurements (three are those of functionals that match molecular beams, one of them RPBE), the mean absolute error was 0.41 eV (46% of the mean size) in rev-vdW-DF2, 0.50 (55%) in r²SCAN+rVV10, 0.35 (39%) in optB88-vdW and 0.16 (18%) in RPBE. On average rev-vdW-DF2 put the 7 from the gas 0.56 eV (77%) too low, the 5 splittings on the surface 0.29 eV (31%) too low and the 3 recombinations 0.28 eV (22%) too high. In rev-vdW-DF2, 29 differences between them of over 0.2 eV (0.87 on average) were 58% off, and 86% had the right sign. So rev-vdW-DF2 missed our pass mark (0.2 eV and 25%, with differences under 50% off and 85% right in sign). RPBE met it. Trends between faces are barely tested. No measured case had a halogen, a precursor or a large ligand, or was on Mo or a silicide.", "That check is of clean faces. Among spectators only two values were checked, water's binding among O on Ru and CO's barrier to burning among O on Rh (with 0.44 of a layer, against the measured 0.5), and the mean absolute error was 0.18 eV (20% of the mean size) in rev-vdW-DF2, 0.33 (37%) in r²SCAN+rVV10, 0.18 (21%) in optB88-vdW and 0.27 (30%) in RPBE. These are too few for a pass.", "A lower arrangement may exist. A fragment that is no step's reactant has seldom had such a start.", "Of 161 random states and tops on covered faces, a search twice as long from another seed found one lower by over 0.1 eV for 29 (18%), by 1.12 eV at most, and only a higher one for 25. It found one for 1 of the 2 that had none.", "In 14 random cases with no spin in the narrower cells, VASP's r²SCAN+rVV10 gave the saddles' heights over their two ends within 0.008 eV of this program's on average (1.0% of their mean size), and 0.04 eV at worst."], "outcome": "The top is a saddle that was converged on DFT's forces, with a negative curvature along its mode. DFT relaxations from its two sides gave the structures before and after it. Those could stop at 0.05 eV/Å, so either may be a shelf and no true minimum.", "top_above_the_reactants_eV": {"covered": {"rev-vdW-DF2": 0.63, "r²SCAN+rVV10": 0.69, "optB88-vdW": 0.65, "RPBE": 0.67, "range": "0.06 eV, 9% of their mean size (0.06 eV without RPBE)"}, "clean": {"rev-vdW-DF2": 0.3, "r²SCAN+rVV10": 0.37, "optB88-vdW": 0.31, "RPBE": 0.34}}, "top_above_the_free_molecule_eV": {"covered": {"rev-vdW-DF2": -0.03, "r²SCAN+rVV10": 0.11, "optB88-vdW": 0.06, "RPBE": 1.76, "range": "1.79 eV, 365% of their mean size (0.14 eV without RPBE)", "signs": "too near zero to tell"}, "clean": {"rev-vdW-DF2": -1.36, "r²SCAN+rVV10": -1.46, "optB88-vdW": -1.17, "RPBE": -0.17}}, "rise_of_the_top_from_the_clean_face_eV": {"rev-vdW-DF2": 1.32, "r²SCAN+rVV10": 1.57, "optB88-vdW": 1.23, "RPBE": 1.93, "range": "0.70 eV, 46% of their mean size (0.34 eV without RPBE)", "signs": "agree"}, "rates": {"about": "By transition-state theory, at kT/h over the highest in free energy of the top and the two sides, with no tunnelling, diffusion or count of equivalent paths. Where two fragments meet, a constant is per site, and is to be multiplied by both coverages. The adsorbate's atoms vibrate harmonically on a rigid slab, with imaginary modes and those under 50 cm⁻¹ raised to that, which understates the entropy of what is loosely bound. They leave out the layer's own vibrations and the entropy of its arrangements. The products apart have no energy here, so no rise to them is counted.", "°C": [200, 300, 400], "forward": {"rev-vdW-DF2_zero_point_change_to_the_top_eV": -0.09, "rev-vdW-DF2_prefactor_over_the_top_at_300_°C_per_s": "1.4e+13", "log10_rate_constant_per_s": {"rev-vdW-DF2": [7.3, 8.4, 9.2], "r²SCAN+rVV10": [6.7, 7.9, 8.7], "optB88-vdW": [7.1, 8.2, 9.0], "RPBE": [6.9, 8.1, 8.9], "range": [0.6, 0.5, 0.5], "range_without_RPBE": [0.6, 0.5, 0.5]}}, "from_the_gas": {"about": "Of an ideal gas that is trapped at every collision, and then either leaves or takes this step, on 15 sites a nm². It assumes a free way to where the path begins, which may be a ready hole in the layer, so the real chance may be orders of magnitude lower.", "collisions_per_site_and_s_at_10_Pa": [9300.0, 8500.0, 7800.0], "log10_chance_per_collision_if_the_way_in_is_free": {"rev-vdW-DF2": [-6.3, -6.3, -6.3], "r²SCAN+rVV10": [-7.8, -7.5, -7.3], "optB88-vdW": [-7.3, -7.1, -6.9], "RPBE": [-25.4, -22.0, -19.7], "range": [19.1, 15.7, 13.4], "range_without_RPBE": [1.5, 1.2, 1.0]}}}, "in_rev-vdW-DF2": {"apart": {"SiH3N(CH3)2*": "N to 1 Si; Si to 1 Si and 2 Ta; H to 1 Ta (×2)"}, "along_the_path": {"before": {"eV_against_the_top_on_the_structures_mesh": -0.53, "parting_N5–Si10_Å": 1.89, "bonded": "N to 1 Si; Si to 1 Si and 2 Ta; H to 1 Ta (×2)"}, "top": {"eV_against_the_top_on_the_structures_mesh": 0.0, "parting_N5–Si10_Å": 2.68, "bonded": "N to 1 Si; Si to 3 Si and 2 Ta; H to 1 Ta (×2)"}, "after": {"eV_against_the_top_on_the_structures_mesh": -0.05, "parting_N5–Si10_Å": 3.15, "bonded": "N to 1 Si; Si to 2 Si and 2 Ta; H to 1 Ta (×2)"}}, "at_the_top": {"bonds_to_the_slab_Å": {"N5–Si(s)": [1.78], "Si10–Ta(s)": [2.53, 2.64], "Si10–Si(s)": [2.56, 2.75, 2.76], "H11–Ta(s)": [1.84], "H13–Ta(s)": [1.85]}, "own_bonds_Å": {"C1–N5": 1.46, "N5–C6": 1.46, "Si10–H11": 1.79, "Si10–H12": 1.49}, "bader_charge_e": -0.99, "bader_charges_e": {"C1": 0.33, "N5": -1.42, "C6": 0.33, "Si10": 1.11}, "work_function_eV": {"the_layer_alone": 5.36, "with_it": 5.06}, "wavenumbers_cm-1": "139i 124 166 184 224 242 272 291 302 332 350 513 522 542 636 658 691 808 944 1036 1071 1110 1141 1229 1393 1414 1419 1431 1438 1460 1603 1645 2165 2893 2905 2932 2955 3031 3070", "to_the_nearest_spectators_Å": ["H3–Cl(l) 2.41", "C1–Cl(l) 3.02", "C6–Cl(l) 3.29"], "structure_Å": "C1 0.00 0.00 2.74; H2 0.78 0.63 3.20; H3 -0.78 0.65 2.34; H4 -0.44 -0.62 3.55; N5 0.54 -0.89 1.72; C6 1.47 -1.83 2.34; H7 0.91 -2.54 2.98; H8 2.20 -1.30 2.96; H9 2.02 -2.41 1.59; Si10 -1.75 -1.90 0.75; H11 -0.33 -2.99 0.82; H12 -2.00 -1.90 2.22; H13 -1.74 0.00 0.55; Si(s) 0.60 -0.69 -0.05; Ta(s) -1.72 -0.22 -1.29; Ta(s) -0.35 -3.04 -1.02; Si(s) -4.11 -1.21 -0.47; Si(s) -2.68 -4.08 -0.20; Cl(l) -1.47 2.79 1.48; Cl(l) 1.45 1.80 0.80; Cl(l) 4.08 -0.32 1.03"}}, "notes": ["In RPBE the reactant lies above the free molecule at this structure, so barriers and rates from that state mean little there."], "doubts": ["The barrier to getting through the layer from the gas has no estimate here, and may be what limits this step.", "Some of these results are doubtful; see the notes after them."], "notes_on_the_results": {"doubts": ["SiH3N(CH3)2*, with the layer, moves an atom of the slab by about 1.32 Å, so it doesn't simply lie on the face as that was cut.", "In rev-vdW-DF2 1 of 5 starts of SiH3N(CH3)2* didn't stay as they were. The lowest of those moved an atom of the surface by 2.2 Å, 0.11 eV below the given state, which may be short-lived.", "On PET-MAD 13 of 112 starts of SiH3N(CH3)2* broke up, so it may split where it reaches the slab, as most of those starts put it in a ready hole in the layer. Its state is only the lowest that stayed whole.", "In rev-vdW-DF2 1 of 3 starts of SiH3N(CH3)2* on the clean face didn't stay as they were. The lowest of those became SiH2N(CH3)2* + H*, 0.13 eV above the given state, which may be short-lived.", "The top, with the layer, moves an atom of the slab by about 1.32 Å, so it doesn't simply lie on the face as that was cut."]}, "run_times": ["a search for a fragment's layers with the learned potential PET-MAD (108 atoms): 3,490 s on 16 vCPUs (AMD EPYC).", "anneals by molecular dynamics, and relaxations with a learned potential, and not DFT (99 atoms): 97 s on one shared H100.", "relaxations with a learned potential, and not DFT (99 atoms): 2 s on one shared H100.", "rev-vdW-DF2 relaxation of a slab in our DFT code, 5 runs (99 atoms): 101 to 250 s each on 16 vCPUs (AMD EPYC).", "rev-vdW-DF2 single point on a slab in our DFT code, with a search for lower electronic states, 3 runs (99 to 112 atoms): 71 to 1,161 s each on 16 vCPUs (AMD EPYC, Intel Xeon).", "a search for a fragment's poses with the learned potential PET-MAD (100 atoms): 940 s on 16 vCPUs (AMD EPYC).", "a search for a step's saddles with the learned potential PET-MAD, 2 runs (100 to 112 atoms): 526 to 1,499 s each on 16 vCPUs (AMD EPYC).", "a search for a fragment's poses among spectators with the learned potential PET-MAD (112 atoms): 2,951 s on 16 vCPUs (Intel Xeon).", "rev-vdW-DF2 search for a saddle and its ends in our DFT code, with the learned potential PET-MAD choosing the steps (112 atoms): 4,166 s on 16 vCPUs (Intel Xeon).", "r²SCAN+rVV10 single point on a slab in our DFT code, with a search for lower electronic states, 2 runs (99 to 112 atoms): 283 to 420 s each on 16 vCPUs (AMD EPYC, Intel Xeon).", "optB88-vdW single point on a slab in our DFT code, with a search for lower electronic states, 2 runs (99 to 112 atoms): 110 to 220 s each on 16 vCPUs (AMD EPYC, Intel Xeon).", "RPBE single point on a slab in our DFT code, with a search for lower electronic states, 2 runs (99 to 112 atoms): 57 to 104 s each on 16 vCPUs (AMD EPYC, Intel Xeon).", "rev-vdW-DF2 force constants of an adsorbate by finite differences in our DFT code, 3 runs (112 atoms): 641 to 2,055 s each on 16 vCPUs (Intel Xeon)."]}